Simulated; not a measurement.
{"subject": "Diffusion of one W adatom on one layer of pseudomorphic Ag on Ru(0001)", "series": ["Adatoms on one layer of pseudomorphic Ag on Ru(0001), in which the adatom changes", "W adatoms on Ru(0001), with a pseudomorphic cap beneath them, in which the cap changes"], "substrate": "The cell has Ag₁₆Ru₄₈ and one adatom, in 10.79 × 10.79 Å at 60°, and is 21.9 Å high. It was cut from the hcp crystal (a = 2.697 Å in r²SCAN+rVV10, and r²SCAN+rVV10's c/a of 1.577), with close-packed rows along x, and its lowest 32 atoms are held. The added element's arrangement is a chosen model, begun on the sites that continue the metal's own stacking, and wasn't compared with others, such as mixed, clustered or misfitted ones. The clean slab was relaxed in each semilocal method, also from one random shake, which found nothing lower by over 0.02 eV. No other reconstruction was tried, whatever the real face does.", "method": {"r²SCAN+rVV10": "Plane-wave PAW in the DFT code, with a cutoff of 450 eV (the middle of a smooth one), 3 × 3 k-points centred on Γ, Gaussian smearing of 0.15 eV extrapolated to zero, and a dipole correction. Spin is collinear, with a free moment. Each site and saddle is converged to 0.03 eV/Å on DFT's own forces, and each saddle's DFT curvature along its path is negative or nearly zero, unless a doubt says otherwise. Forces had an SCF tolerance of 1e-6 eV an atom, which is looser than the default. Each energy had the default, and the program's search for lower electronic states.", "PBEsol": "Converged in the same way at its own lattice constant (-0.2%), with a cutoff of 420 eV. Its points began at r²SCAN+rVV10's, and it had no search of its own for other sites or paths.", "RPBE": "Converged in the same way at its own lattice constant (+1.4%), with a cutoff of 420 eV. Its points began at r²SCAN+rVV10's, and it had no search of its own for other sites or paths.", "search": "The learned potential PET-MAD-S v1.6.0 and then PET-OMat-S v1.0.0, corrected to this case's 24 r²SCAN+rVV10 points, proposed the structures. From 6 unlike places it found 2 sites and traced 1 path between sites, and 4 exchanges with one surface atom, of which DFT followed the lowest if it came within about 0.6 eV of the hops. Every energy here is DFT's, but which sites a saddle joins, and the stability of each point in other directions, rest on that corrected potential. An exchange that DFT didn't follow can still end far below the adatom's lowest site.", "left_out": "The energies have no zero-point or thermal part, and no spin–orbit coupling. The cell is neutral, and the surface has no defects but those named."}, "known_errors": ["No measurement on a strained, capped, alloyed or partly covered metal was compared. Against 87 measured barriers on flat faces, mostly of metals, r²SCAN+rVV10's median error is 26% (0.08 eV), more often too high than too low, which misses our mark of 20%. Between cases that share an adatom or a substrate and differ by over 0.1 eV, it has the right order in 169 of 186 pairs, with a mean error of 47% of the mean difference. The measurements have errors too, and those of different laboratories sometimes differ severalfold. On the 67 that all three have, the median errors are 25% in r²SCAN+rVV10, 26% in PBEsol and 19% in RPBE.", "Against 26 measured adsorption energies of metal atoms, nearly all on metals, r²SCAN+rVV10's median error is 26% (0.53 eV; always guessing the measured median gives 15%), and it binds too strongly in 21. That misses our mark of 10%.", "A harder search from other starts, begun on another potential, was made for 24 random cases of this sort. It changed none of 31 barriers by over 0.03 eV, and 2 more had a value in only one of the searches. Rearranged structures are only met by chance, and it met one over 0.1 eV below the usual search's lowest in 1 of those cases. In one its lowest site was 1.6 eV (20%) higher.", "In 15 random cases on flat metals, two more layers with a finer k-mesh and more vacuum changed barriers by a mean of 0.01 eV (2% of their mean size) and at most 0.03 eV, and adsorption energies by a mean of 0.04 eV (1% or less of their mean size) and at most 0.14 eV. In 1 case the larger cell gave no barrier. In one more the two cells' lowest sites were unlike structures, 2.8 eV apart.", "In 11 random cases on flat metals, a wider cell changed barriers by a mean of 0.01 eV (3% of their mean size) and at most 0.07 eV, and adsorption energies by a mean of 0.04 eV (1% of their mean size) and at most 0.11 eV. In one more the two cells' lowest sites were unlike structures, 1.1 eV apart."], "meanings": "An adsorption energy is from the clean slab and the free atom, and is negative where the atom binds. A barrier for hopping is the highest saddle on the lowest route that was found from the adatom's lowest site to a copy of it, less that site's energy. A structure counts as rearranged, and not as a site, if an atom of the slab has left its place, or if the adatom lies over 2 Å below where it would touch the slab from above (by covalent radii).", "doubts": ["Some of these results are doubtful; see the notes after them."], "energies_eV": {"barrier for hopping, in the easiest direction": {"r²SCAN+rVV10": 0.025, "PBEsol": 0.03, "RPBE": 0.019}, "adsorption energy": {"r²SCAN+rVV10": -2.464, "PBEsol": -2.814, "RPBE": -1.934}, "adsorption energy in the rearranged structure": {"r²SCAN+rVV10": -5.46}}, "agreement_between_methods": ["The barrier for hopping spans 0.011 eV among these 3 methods, or 45% of their mean size.", "The adsorption energy spans 0.880 eV among these 3 methods, or 37% of their mean size.", "They agree on the sign of each energy that more than one of them gives."], "rates_per_second": {"about": "At 25, 100, 250 and 400 °C, for crossing one copy of that saddle from the site that its barrier counts from, by transition-state theory with no tunnelling or recrossing. Every method takes r²SCAN+rVV10's prefactors, which treat the adatom alone, on a held slab, as a quantum harmonic oscillator. The prefactors haven't been checked against measurements, and an error of 0.1 eV in a barrier changes a rate 49-fold at 25 °C and 5.6-fold at 400 °C.", "hopping, in the easiest direction": {"prefactor": "1.0e12, 1.0e12, 1.0e12, 1.0e12 (from vibrations of 1.2, 1.3 and 3.0 THz at the site, and 1.5 and 3.1 THz across the saddle)", "note": "The barrier is under 3 kT from 25 °C in r²SCAN+rVV10, PBEsol and RPBE. The motion is then no longer by separate hops, and the rate is only a scale.", "r²SCAN+rVV10": "3.9e11, 4.7e11, 5.9e11, 6.7e11", "PBEsol": "3.2e11, 4.0e11, 5.3e11, 6.1e11", "RPBE": "4.9e11, 5.7e11, 6.7e11, 7.4e11", "fastest_over_slowest": "1.5, 1.4, 1.3, 1.2"}}, "routes_in_r²SCAN+rVV10": {"barrier for hopping, in the easiest direction": "Routes of this height span the whole plane. On the corrected potential one of them has 2 moves, of 1.6 and 1.6 Å, and advances by (-1.4, -2.3) Å."}, "sites_and_saddles_in_r²SCAN+rVV10": {"lowest site": {"place": "an fcc hollow (above no atom of the second layer)", "nearest_neighbours_A": "3 Ag at 2.75", "height_over_the_clean_slab's_outermost_atom_A": 2.21, "most_displaced_atom_of_the_slab": "Ag, by 0.07 Å", "adatom's_Bader_charge_e": 0.29, "adatom's_Hirshfeld_moment_muB": 4.26, "cell's_moment_muB": 4.11, "change_in_the_work_function_eV": -0.45, "atoms_around_the_adatom_A": "W 0.00 0.00 0.00; Ag -1.36 0.78 -2.26; Ag 1.38 0.78 -2.25; Ag 0.01 -1.59 -2.25; Ag 0.01 3.10 -2.14; Ag -2.68 -1.57 -2.14; Ag 2.70 -1.57 -2.15"}, "saddle of the hop": {"energy_over_the_lowest_site_eV": 0.025, "place": "0.4 Å from a bridge", "nearest_neighbours_A": "2 Ag at 2.71, 1 Ag at 2.88", "height_over_the_clean_slab's_outermost_atom_A": 2.21, "most_displaced_atom_of_the_slab": "Ag, by 0.16 Å", "adatom's_Bader_charge_e": 0.28, "adatom's_Hirshfeld_moment_muB": 4.26, "cell's_moment_muB": 4.11, "change_in_the_work_function_eV": -0.44, "adatom's_rough_share_of_the_motion_along_the_path": 0.81, "atoms_around_the_adatom_A": "W 0.00 0.00 0.00; Ag -1.37 -0.37 -2.31; Ag 1.39 -0.37 -2.30; Ag 0.01 1.96 -2.12; Ag 0.01 -2.67 -2.06; Ag -2.69 1.98 -2.18; Ag 2.71 1.98 -2.18"}, "other site 1": {"energy_over_the_lowest_site_eV": 0.019, "place": "an hcp hollow (above an atom of the second layer)", "nearest_neighbours_A": "2 Ag at 2.75, 1 Ag at 2.76", "height_over_the_clean_slab's_outermost_atom_A": 2.22, "most_displaced_atom_of_the_slab": "Ag, by 0.06 Å", "adatom's_Bader_charge_e": 0.28, "adatom's_Hirshfeld_moment_muB": 4.27, "cell's_moment_muB": 4.13, "change_in_the_work_function_eV": -0.45, "atoms_around_the_adatom_A": "W 0.00 0.00 0.00; Ag 0.02 1.56 -2.26; Ag -1.35 -0.80 -2.26; Ag 1.38 -0.80 -2.25; Ag -2.68 1.54 -2.16; Ag 2.71 1.54 -2.16; Ag 0.02 -3.12 -2.17"}, "rearranged structure": {"energy_over_the_lowest_site_eV": -2.996, "place": "beneath the surface", "nearest_neighbours_A": "1 Ru at 2.46, 1 Ru at 2.48, 1 Ru at 2.49, 1 Ag at 2.69, 1 Ag at 2.70, 1 Ag at 2.78, 2 Ag at 2.79, 1 Ag at 2.91, 1 Ag at 2.92", "height_over_the_clean_slab's_outermost_atom_A": -0.5, "most_displaced_atom_of_the_slab": "Ag, by 3.73 Å, with its neighbours 1 Ag at 2.66, 1 Ag at 2.68, 1 Ag at 2.72, 1 W at 2.91 Å", "adatom's_Bader_charge_e": 0.76, "adatom's_Hirshfeld_moment_muB": 0.0, "change_in_the_work_function_eV": -0.47, "atoms_around_the_adatom_A": "W 0.00 0.00 0.00; Ru 1.38 0.78 -1.88; Ru -1.42 0.78 -1.88; Ru -0.02 -1.61 -1.90; Ag 1.37 2.26 0.51; Ag 1.36 -2.28 0.52; Ag -1.40 2.36 0.47; Ag -2.70 -0.01 0.70; Ag -1.39 -2.38 0.47; Ag -0.12 1.33 2.59; Ag -0.13 -1.33 2.59; Ru 2.68 -1.56 -1.91; Ru -0.02 3.12 -1.92; Ru -2.73 -1.56 -1.91; Ru -0.03 -0.01 -3.98"}}, "clean_surface": {"work_function_eV": {"r²SCAN+rVV10": 4.68, "PBEsol": 4.74, "RPBE": 4.4}, "top_layer's_d_band_centre_from_the_Fermi_level_eV": {"r²SCAN+rVV10": {"Ag": -4.62}}}, "free_atom": {"moment_muB": {"r²SCAN+rVV10": 6.0, "PBEsol": 6.0, "RPBE": 6.0}, "note": "Each is that method's lowest state, while the real atom has 4 unpaired electrons (by ASE's table)."}, "notes_on_the_results": {"doubts": ["The search met a structure in which the atom has gone beneath the surface, or displaced or reacted with its atoms, and which is 3.00 eV lower in r²SCAN+rVV10. So any barriers are those of a metastable adatom, and the barrier to that structure, which wasn't calculated, may be lower."]}, "run_times": ["r²SCAN+rVV10 relaxation of a bulk metal in the DFT code (2 atoms): 12 s on 8 vCPUs (AMD EPYC).", "r²SCAN+rVV10 relaxation of a clean slab (64 atoms): 322 s on 16 vCPUs (AMD EPYC).", "search for sites and paths on the learned potential PET-MAD-S v1.6.0 (65 atoms): 459 s on 8 vCPUs (AMD EPYC).", "r²SCAN+rVV10 single points that steer the search in the DFT code, 9 runs (65 atoms): 104 to 606 s each on 16 vCPUs (AMD EPYC, AMD EPYC 9755, Intel Xeon).", "search for sites and paths on the learned potential PET-OMat-S v1.0.0, corrected to the DFT points so far, 3 runs (65 atoms): 95 to 171 s each on 8 vCPUs (AMD EPYC, Intel Xeon).", "r²SCAN+rVV10 points that settle a minimum, and its search for lower states, in the DFT code, 3 runs (65 atoms): 352 to 885 s each on 16 vCPUs (AMD EPYC, AMD EPYC 9755).", "r²SCAN+rVV10 points that settle a saddle, and its search for lower states, in the DFT code (65 atoms): 592 s on 16 vCPUs (AMD EPYC).", "r²SCAN+rVV10 single point of a clean slab, with the search for lower states, in the DFT code (64 atoms): 429 s on 16 vCPUs (AMD EPYC).", "r²SCAN+rVV10 states of a free atom in the DFT code (1 atoms): 31 s on 8 vCPUs (AMD EPYC).", "r²SCAN+rVV10 single points for the adatom's vibrations in the DFT code, 2 runs (65 atoms): 553 to 1,047 s each on 16 vCPUs (AMD EPYC, AMD EPYC 9755).", "PBEsol relaxation of a bulk metal in the DFT code (2 atoms): 8 s on 8 vCPUs (AMD EPYC).", "PBEsol relaxation of a clean slab, 2 runs (64 atoms): 26 to 173 s each on 16 vCPUs (AMD EPYC).", "PBEsol single point of a clean slab, with the search for lower states, in the DFT code (64 atoms): 173 s on 16 vCPUs (AMD EPYC).", "PBEsol states of a free atom in the DFT code (1 atoms): 13 s on 8 vCPUs (AMD EPYC).", "PBEsol points that settle a minimum, and its search for lower states, in the DFT code, 2 runs (65 atoms): 215 to 500 s each on 16 vCPUs (AMD EPYC, AMD EPYC 9755).", "PBEsol points that settle a saddle, and its search for lower states, in the DFT code (65 atoms): 521 s on 16 vCPUs (AMD EPYC 9755).", "RPBE relaxation of a bulk metal in the DFT code (2 atoms): 8 s on 8 vCPUs (AMD EPYC).", "RPBE relaxation of a clean slab, 2 runs (64 atoms): 19 to 174 s each on 16 vCPUs (AMD EPYC).", "RPBE single point of a clean slab, with the search for lower states, in the DFT code (64 atoms): 226 s on 16 vCPUs (AMD EPYC).", "RPBE states of a free atom in the DFT code (1 atoms): 13 s on 8 vCPUs (AMD EPYC).", "RPBE points that settle a minimum, and its search for lower states, in the DFT code, 2 runs (65 atoms): 183 to 250 s each on 16 vCPUs (AMD EPYC, Intel Xeon).", "RPBE points that settle a saddle, and its search for lower states, in the DFT code (65 atoms): 476 s on 16 vCPUs (AMD EPYC)."]}